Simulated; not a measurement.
{"property": "capture of carriers at a defect's level", "host": "α-Al₂O₃", "formula": "Al2O3", "space_group": "R-3c", "defect": "Ge on a site of Al next to Zn on a site of Al", "symbol": "Ge_Al–Zn_Al", "level": "(+2/+1)", "series": ["Capture at the levels of Ge_Al–Zn_Al in α-Al₂O₃", "Capture at the (+2/+1) level of Ge_Al in α-Al₂O₃, alone and with a neighbouring defect", "Capture at the (+2/+1) level of Zn_Al in α-Al₂O₃, alone and with a neighbouring defect"], "method": "Every value is calculated by DFT, and not measured, in our plane-wave PAW DFT code. Each is under its method's name: the screened hybrid HSE06; DD-r²SCAN, which is r²SCAN with a share of 1/ε∞ = 0.322 of unscreened exact exchange; the middle-range hybrid HISS; or plain r²SCAN, whose gap is too narrow. The cell has 190 sites, on r²SCAN's lattice, with one mean-value k-point and smooth cutoffs centred on 510 eV (HSE06 and HISS) and 540 eV (DD-r²SCAN and r²SCAN). Each charge's start came from a search of many sites, shapes and spins in r²SCAN and HSE06, on an earlier build. HSE06 relaxed those starts. To find two states that a downhill path joins, one charge's structure is then given the other charge and relaxed. Each method relaxed both states at those spins, and followed each along the line through the minima, with closed shells kept unpolarised. Lower electronic states were searched for at both minima's structures, and not at the other points. The points take a looser SCF tolerance than the default, which moved a test's energy by under 0.2 meV. Where the carrier leaves its orbital on the defect, the difference of the two curves is extended as a straight line. Levels have Kumagai and Oba's correction (Phys. Rev. B 89, 195205), and count from that method's own band edges. The ions beyond the cell are added, as a second vibration that a point charge displaces, to the relaxation energies, Huang–Rhys factors, light, barriers and cross-sections. Cross-sections follow Alkauskas, Yan and Van de Walle (Phys. Rev. B 90, 075202), on each method's anharmonic curves. All take HSE06's electron–phonon coupling with the bands within 26 meV of the edge, uncorrected for the cell's charge, and a point charge's Sommerfeld factor at HSE06's harmonic mean mass. That analysis is by our own code. There is no spin–orbit coupling, dispersion term, vibrational entropy or narrowing of the gap by vibrations.", "lab_check": {"result": "This kind missed most of the marks that were set before it was compared with measurements. Only its levels passed. The figures are HSE06's, mostly for Si, Ge and GaN, and no gate oxide or silicon nitride was checked.", "levels": "Passed in HSE06 and DD-r²SCAN, and missed in the other two. 55 of 57 were found, and missed by 0.13 eV on average (10% of the gap), and by up to 0.67. DD-r²SCAN's missed by 0.13, HISS's by 0.18 and r²SCAN's by 0.28. Differences within a host missed by 0.14 eV, which is 90% of their mean size, though those over 0.2 eV had the right sign in 93% of pairs. The only three in oxides (Ga₂O₃ and ZnO) were all about 0.4 eV too shallow (34 to 71% of their depth). HSE06's gaps of GaN and AlN are 8% too narrow, and the other hybrids' 5 to 16% too wide. Oxides' gaps may be further off.", "relaxation_energies": "Missed. 20 were too large by 0.17 eV on average (53% of the measured mean), as an offset and not a factor, and the other hybrids' were larger still. In GaN about 0.07 eV of that comes from how the measured ones are defined. Changes within a host were good to 28%, and those over 0.1 eV had the right sign in 96% of pairs. Ten phonon energies were 37% too low, largely as they leave out the ions beyond the cell.", "light": "Missed. All 16 energies were too low, by 0.45 eV on average (17%; DD-r²SCAN's missed by 12% and HISS's by 11%) and by up to 1.3 in ZnO, though changes over 0.2 eV within a host all had the right sign. Ten widths in GaN were within 11% on average, but their order was unreliable.", "cross_sections": "Missed badly. 30 of 44 got a value. The 16 that release under three times their relaxation energy were off by a median factor of 10, and by up to 10⁵. The other 14 were off by a median factor of about 6,000, and by up to 10¹⁰ or more, nearly all too low, as were all 7 at attractive centres.", "barriers": "Missed. The cross-sections' own had a value for only 11, which missed by 0.02 eV on average, or as much as their size. Of the 16 classical barriers on the curves, 8 were under 0.1 eV, and the rest were 0.12 to 2.3 eV. So a high barrier or a small cross-section here doesn't show that the real capture is slow."}, "known_error": "A random sample, of 69 levels of 25 defects, was repeated in HSE06 in a cell about twice as large, at one k-point. In gaps over 2 eV the levels moved by 0.3% of the gap on average, the relaxation energies by 1.5% of their mean and the barriers by 5% of theirs. In narrower gaps those were 1.3%, 7% and 27%, the last mostly in a few cases. Cross-sections typically moved under twofold, but at worst by over 10⁵ (in Ge). By the later, fuller set of those repeats, about one in nine distances between the minima, and one in seven Huang–Rhys factors, moved by 10% or more. Searching 26 crossings in all coordinates changed their barriers by about 20% of their mean, and lowered 5 by over 0.1 eV. In a small cell, VASP's HSE06 repeated 172 sums of the two relaxation energies to 0.3% of their mean in the wider gaps, and to 0.5% in the narrower. In one more it ended in another electronic state, and was 55% higher. A barrier that rests on an extended curve is rough. Searching 61 defects again, with three times the random moves, found a lower state at 7 of their 183 stable charges (4%).", "definitions": "Q is the mass-weighted distance along the straight line from the higher charge's minimum (x = 0) to the lower's (x = 1). A charge's relaxation energy is its energy at the other's structure above its own minimum. Its phonon energy is from the cell's curvature along Q about that minimum, and its Huang–Rhys factor counts the phonons in its relaxation. A barrier on the curves is the least classical energy at which the two states meet, with the carrier at its band's edge. Tunnelling or a crossing off the line can make a real activation energy far lower, and a repulsive centre's field adds to it. Marcus's is (released − λ)²/4λ, for the mean relaxation energy λ, where the two are within twofold. A capture is inverted if it releases more than the final charge's relaxation energy. Light's energies are vertical ones, between the level and that band's edge. They're given where they lie in the gap and both charges keep the carrier on the defect, and don't show that it glows. A width is at half height, for a Gaussian. It takes one vibration along the line for all those in the cell, and so is narrower than they would give wherever soft and stiff ones both take part. A cross-section is for direct capture by many phonons alone, into one final structure, and is the coefficient over √(3kT/m), with the density-of-states mass. It leaves out capture through excited or hydrogen-like states, other vibrations, Auger capture and light, so a real one can be far larger. The carrier is taken to be in its band, though many oxides trap holes by themselves. A host's atom between the sites, with an empty site beside it, has sometimes just swung aside by about 1 Å, with its bonds whole. A small v is a vacancy.", "notes_with_values_in_HSE06_unless_they_name_another_method": ["Some of these results are doubtful; see the notes after them."], "band_gap_eV": {"HSE06": 8.11, "DD-r²SCAN": 10.15, "HISS": 9.45, "r²SCAN": 7.15}, "level_above_valence_band_eV": {"HSE06": 0.12, "DD-r²SCAN": 0.91, "HISS": 0.37, "r²SCAN": -0.21}, "distance_between_the_minima_u½Å": {"HSE06": 1.11, "DD-r²SCAN": 2.01, "HISS": 1.9, "r²SCAN": 0.8}, "longest_move_of_an_atom_Å": {"HSE06": 0.08, "DD-r²SCAN": 0.17, "HISS": 0.17, "r²SCAN": 0.06}, "part_of_each_relaxation_energy_from_ions_beyond_the_cell_eV": 0.39, "states": [{"charge": 2, "net_spin_μB": 2, "structure_in_HSE06": "One Ge lies on a 6-fold site of Al, with 6 O at 1.83 to 1.96 Å. One Zn lies on a 6-fold site of Al, with 6 O at 1.92 to 2.08 Å. Those two atoms are 3.54 Å apart.", "relaxation_is_a_rough_one_from_an_extended_curve_in": "r²SCAN", "relaxation_energy_eV": {"HSE06": 0.71, "DD-r²SCAN": 1.0, "HISS": 0.93, "r²SCAN": 0.55}, "phonon_energy_meV": {"HSE06": 49, "DD-r²SCAN": 43, "HISS": 42, "r²SCAN": 47}, "Huang_Rhys_factor": {"HSE06": 10.0, "DD-r²SCAN": 18.0, "HISS": 16.0, "r²SCAN": 7.0}}, {"charge": 1, "net_spin_μB": 1, "structure_in_HSE06": "One Ge lies on a 6-fold site of Al, with 6 O at 1.81 to 1.96 Å. One Zn lies on a 6-fold site of Al, with 6 O at 1.92 to 2.18 Å. Those two atoms are 3.61 Å apart.", "relaxation_energy_eV": {"HSE06": 0.88, "DD-r²SCAN": 1.51, "HISS": 1.39, "r²SCAN": 0.63}, "phonon_energy_meV": {"HSE06": 61, "DD-r²SCAN": 50, "HISS": 49, "r²SCAN": 56}, "Huang_Rhys_factor": {"HSE06": 12.0, "DD-r²SCAN": 26.0, "HISS": 24.0, "r²SCAN": 7.8}}], "electron_capture": {"reaction": "Ge_Al–Zn_Al(+2) + e⁻ → Ge_Al–Zn_Al(+1)", "centre": "attractive", "energy_released_eV": {"HSE06": 8.0, "DD-r²SCAN": 9.24, "HISS": 9.07, "r²SCAN": 7.36}, "barrier_rests_on_an_extended_curve_in": "HSE06, DD-r²SCAN, HISS and r²SCAN", "barrier_on_the_curves_eV": {"HSE06": "over 2.5", "DD-r²SCAN": "over 2.5", "HISS": "over 2.5", "r²SCAN": "over 2.5"}, "Marcus's_barrier_eV": {"HSE06": "over 2.5", "DD-r²SCAN": "over 2.5", "HISS": "over 2.5", "r²SCAN": "over 2.5"}, "emitted_light_eV": {"HSE06": 7.11, "DD-r²SCAN": 7.73, "HISS": 7.68, "r²SCAN": 6.74}, "its_width_at_0_K_eV": {"DD-r²SCAN": 0.73, "HISS": 0.72, "r²SCAN": 0.56}, "doubts_on_the_cross_section": "In HSE06 the capture releases over three times its relaxation energy, where one vibration gives far too little, and other routes usually take over. An attractive centre often captures much faster through its hydrogen-like states.", "direct_multiphonon_cross_section_at_300_K_cm²": {"HSE06": "under 1e-24", "DD-r²SCAN": "under 1e-24", "HISS": "under 1e-24", "r²SCAN": "under 1e-24"}, "in_HSE06": {"coupling_eV_per_u½Å": 0.021, "coupling_taken_at": "Ge_Al–Zn_Al(+1)", "Sommerfeld_factor_at_300_K": 20.0}}, "hole_capture": {"reaction": "Ge_Al–Zn_Al(+1) + h⁺ → Ge_Al–Zn_Al(+2)", "centre": "repulsive", "energy_released_eV": {"HSE06": 0.12, "DD-r²SCAN": 0.91, "HISS": 0.37, "r²SCAN": -0.21}, "barrier_rests_on_an_extended_curve_in": "DD-r²SCAN", "barrier_on_the_curves_eV": {"DD-r²SCAN": 0.01}, "Marcus's_barrier_eV": {"HSE06": 0.15, "DD-r²SCAN": 0.02, "HISS": 0.13, "r²SCAN": 0.27}, "absorbed_light_that_frees_the_carrier_eV": {"HSE06": 1.0, "DD-r²SCAN": 2.42, "HISS": 1.76, "r²SCAN": 0.41}, "direct_multiphonon_cross_section_at_300_K_cm²": {"HSE06": 9.9e-20, "HISS": 2.4e-19, "r²SCAN": 9.4e-22}, "its_range_among_the_hybrids_in_decades": 0.4, "in_HSE06": {"coupling_eV_per_u½Å": 0.09, "coupling_taken_at": "Ge_Al–Zn_Al(+1)", "Sommerfeld_factor_at_300_K": 0.0013, "coefficient_at_300_K_cm³_per_s": 7.9e-13, "cross_section_cm²": {"150 K": 5.9e-21, "450 K": 5.6e-19}, "its_activation_energy_near_300_K_eV": 0.11}}, "agreement_between_methods": {"the_level_lies": {"in the gap's lower half": "HSE06, DD-r²SCAN and HISS", "outside the gap": "r²SCAN"}, "the_lower_barrier_on_the_curves_is": {"the hole's": "HSE06, DD-r²SCAN, HISS and r²SCAN"}, "the_electron's_capture_is": {"inverted": "HSE06, DD-r²SCAN, HISS and r²SCAN"}, "the_hole's_capture_is": {"not inverted": "HSE06, DD-r²SCAN, HISS and r²SCAN"}, "range_of_λ_among_the_hybrids_as_percent_of_its_mean": 42}, "atoms_in_HSE06": {"orbital_that_takes_the_carrier": "By Löwdin's projections at x = 0.5 and one k-point, which can make like atoms differ, it has 35% on O9 (mostly p), 9% on O12 (mostly p), 8% on O1 (mostly p), 7% on Zn1 (mostly d), 7% on O5 (mostly p) and 6% on O10 (mostly p), and 6% on the half of the atoms that is furthest from the defect.", "bonds_and_near_distances_that_change_most_Å_from_+2_to_+1": ["O1–Zn1 2.079 → 2.180", "O9–Al3 1.969 → 1.894", "Al4–O12 1.906 → 1.832", "O9–Al1 1.985 → 1.920", "Al2–O9 1.880 → 1.817", "O9–Zn1 2.001 → 1.938"], "columns": "atom | place at x = 0, in Å from the defect's middle | move to x = 1, in Å | moments at x = 0 and 1, in μB | Bader charges likewise", "nearest_atoms": ["Ge1 | 0.00 -1.38 -1.11 | -0.01 0.00 0.00 | 0.00 0.00 | 2.59 2.59", "Zn1 | 0.00 1.38 1.11 | 0.02 0.03 0.07 | 0.20 0.15 | 1.49 1.48", "O1 | -0.77 0.08 -0.32 | -0.01 -0.02 -0.02 | 0.05 0.00 | -1.48 -1.52", "O2 | -0.90 -2.74 -0.26 | 0.00 -0.01 0.00 | 0.00 0.00 | -1.57 -1.57", "O3 | 1.64 -1.45 -0.26 | 0.00 -0.01 -0.01 | 0.00 0.00 | -1.57 -1.57", "O4 | -1.73 1.27 1.93 | -0.01 -0.01 0.00 | 0.18 0.15 | -1.48 -1.51", "O5 | 0.97 -0.05 1.94 | 0.00 -0.02 0.00 | 0.21 0.14 | -1.45 -1.52", "O6 | 0.74 -2.61 -2.40 | 0.00 0.00 0.00 | 0.00 0.00 | -1.61 -1.61", "O7 | -1.45 -1.39 -2.42 | 0.00 -0.01 -0.01 | 0.01 0.00 | -1.61 -1.62", "O8 | 0.72 -0.10 -2.41 | 0.00 0.00 -0.01 | 0.00 0.00 | -1.61 -1.62", "O9 | 0.82 3.00 1.94 | -0.02 0.00 0.02 | 0.44 -0.01 | -1.26 -1.64", "O10 | -0.71 2.68 -0.29 | -0.01 0.00 0.00 | 0.20 0.19 | -1.49 -1.50", "O11 | 1.49 1.36 -0.29 | -0.01 -0.01 0.00 | 0.25 0.20 | -1.45 -1.50", "Al1 | -0.01 4.18 0.57 | 0.04 -0.03 0.06 | 0.01 0.00 | 2.59 2.59", "Al2 | 2.46 2.76 2.82 | -0.06 0.02 -0.04 | 0.01 0.00 | 2.59 2.59", "Al3 | -0.01 4.15 3.31 | 0.04 -0.01 -0.05 | 0.01 0.00 | 2.59 2.59", "O12 | 0.75 5.37 1.92 | -0.01 0.07 0.00 | 0.12 0.00 | -1.62 -1.72", "Al4 | 0.00 6.89 2.78 | 0.01 0.00 -0.02 | 0.01 0.00 | 2.59 2.59"]}, "curves_in_HSE06": {"columns": "x | Q in u½Å | the cell's energy in eV above its own minimum, of Ge_Al–Zn_Al(+2) | of Ge_Al–Zn_Al(+1). Brackets mark a point that the curve leaves out, as one charge's electrons are changing their state there or before it, and a dash one that wasn't obtained.", "points": ["-2.50 | -2.77 | 2.610 | –", "-1.87 | -2.07 | 1.411 | –", "-1.26 | -1.39 | 0.616 | –", "-0.64 | -0.71 | 0.154 | (0.985)", "0.00 | 0.00 | 0.000 | (0.489)", "0.25 | 0.28 | 0.021 | 0.300", "0.50 | 0.55 | 0.084 | 0.135", "0.75 | 0.83 | 0.183 | 0.034", "1.00 | 1.11 | 0.317 | 0.000", "1.51 | 1.67 | (0.643) | 0.143", "2.04 | 2.26 | – | 0.605", "2.58 | 2.85 | – | 1.405", "3.13 | 3.47 | – | 2.605"]}, "host_crystal": {"primitive_cell_Å": ["-4.7596 0.0000 0.0000", "2.3798 -4.1219 0.0000", "-2.3798 1.3740 4.3321"], "supercell_matrix": [[-2, -3, -1], [0, 2, -1], [3, 0, -1]], "nearest_image_Å": 12.7, "means_over_directions_in_r²SCAN": {"optical_permittivity": 3.1, "static_permittivity": 10.1, "mean_longitudinal_optical_phonon_meV": 108}, "masses_of_one_band_and_valley_in_HSE06": {"electron": {"density_of_states": 0.38, "harmonic_mean": 0.38}, "hole": {"density_of_states": 2.1, "harmonic_mean": 0.9}}}, "notes_on_the_results": {"notes_with_values_in_HSE06_unless_they_name_another_method": ["In the search for starts this pair at +2 lay above its separated parts at every Fermi level, so there it isn't bound, and would last only while they can't move.", "In HSE06 and DD-r²SCAN the carrier changes its orbital on the defect between the minima. The curves keep to one orbital, so barriers beyond that change are less sure.", "In r²SCAN the level lies outside the gap, so one of the two charges would give up its carrier to a band."]}, "run_times": ["HSE06 relaxation and search for lower electronic states in our DFT code, 3 runs (190 atoms): 26 to 40 s each on one H100.", "HSE06 in our DFT code: both charges' relaxations, the points of both curves, and the searches for lower electronic states (190 atoms): 240 s on one H100.", "HSE06 relaxation of the perfect supercell, and band edges in the primitive cell, in our DFT code (190 atoms): 22 s on one H200.", "HSE06 electron–phonon couplings with the band edges in our DFT code (190 atoms): 150 s on one H100.", "DD-r²SCAN in our DFT code: both charges' relaxations, the points of both curves, and the searches for lower electronic states (190 atoms): 334 s on one H100.", "DD-r²SCAN relaxation of the perfect supercell, and band edges in the primitive cell, in our DFT code (190 atoms): 14 s on one H200.", "HISS in our DFT code: both charges' relaxations, the points of both curves, and the searches for lower electronic states (190 atoms): 283 s on one H100.", "HISS relaxation of the perfect supercell, and band edges in the primitive cell, in our DFT code (190 atoms): 28 s on one H200.", "r²SCAN in our DFT code: both charges' relaxations, the points of both curves, and the searches for lower electronic states (190 atoms): 959 s on 32 vCPUs (AMD EPYC 9755).", "r²SCAN relaxation of the perfect supercell, and band edges in the primitive cell, in our DFT code (190 atoms): 12 s on 32 vCPUs (AMD EPYC)."]}